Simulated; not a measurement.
{"formula": "Mn2PtGe", "space_group": "P4/mmm", "property": "electric field gradients and quadrupole couplings", "method": {"name": "r²SCAN", "program": "dft", "known_error": "These runs use the DFT code's usual PAW data, as the ground state did."}, "notes": ["The gradients are for atoms at rest. Vzz is the tensor's principal value of largest size. A coupling is the size of eQVzz/h, for the isotope's tabulated quadrupole moment Q (Stone, IAEA, INDC(NDS)-0833, 2021).", "Spin–orbit coupling is left out, which can move the gradients at and beside Pt. In our tests it moved some heavy elements' by next to nothing, and Bi's in Bi₂Se₃ by over half.", "We haven't compared a gradient at Pt with measurement, so the known error doesn't cover it.", "The gradients are those of the magnetic state, whose order, uneven filling of the orbitals or slight distortion can give a site a gradient or an asymmetry that the structure's symmetry forbids. Where it makes a site's atoms differ, the largest is given. An NQR line leaves out the hyperfine field of that order, which would split it.", "The remaining notes are on the crystal's structure and ground state.", "r²SCAN can give a metal moments that are too large, or that the real one lacks, and can choose the wrong order.", "r²SCAN's large moments on Mn made several metals' volumes over 5% too large in our tests."], "caution": "Some of these results are doubtful; see the notes after them.", "structure": {"cell": {"a": 3.952, "c": 3.777}, "sites": [["Mn", "2e", 0, 0.5, 0.5], ["Pt", "1a", 0, 0, 0], ["Ge", "1c", 0.5, 0.5, 0]], "relaxed_in": "r²SCAN", "starting_structure": "a calculated one from the Alexandria database"}, "values": {"sites": {"Mn": {"Vzz_1e21_V_per_m2": -3.28, "asymmetry": 0.86, "isotope": "55Mn", "quadrupole_coupling_size_MHz": 26.1, "highest_NQR_line_MHz": 7.08}, "Pt": {"Vzz_1e21_V_per_m2": -12.0, "asymmetry": 0.27, "Vzz_axis": "along c"}, "Ge": {"Vzz_1e21_V_per_m2": -6.44, "asymmetry": 0.0, "isotope": "73Ge", "quadrupole_coupling_size_MHz": 30.5, "highest_NQR_line_MHz": 5.09}}}, "ground_state": {"method": "r²SCAN", "program": "dft", "energy_above_hull_meV_per_atom": 10, "magnetic_order": "antiferromagnetic"}, "notes_on_the_results": {"notes": ["At Pt, a coarser mesh of k-points changes the gradient by 9%.", "By Löwdin's projections in the DFT code, Pt's d orbitals hold 9.05 electrons, and dxy + dx²−y² − (dxz + dyz)/2 − dz² is −0.02, with z along the axis of Vzz. These counts move charge from anions to cations, so they compare only between sites with like neighbours, and to about 0.03 electron. A positive imbalance makes Vzz more positive, but uneven p orbitals, which aren't counted, often outweigh it.", "The gradient at Pt is what is left of large parts that cancel.", "At Mn and Ge, a coarser mesh of k-points may change the gradient by up to a quarter, or by 0.04 × 10²¹ V/m² where it is small.", "Where the asymmetry is near 1, Vzz's sign and axis say little.", "The remaining notes are on the crystal's structure and ground state.", "In its magnetic order, a distortion shifts atoms by up to 0.02 Å, which is averaged out in the structure that is given."]}, "run_times": {"this_property": ["r²SCAN single point with electric field gradients (16 atoms, 792 k-points, spin-polarised): 91 s on 16 vCPUs (Intel Xeon).", "r²SCAN single point with electric field gradients on a coarser k-mesh as a check (16 atoms, 400 k-points, spin-polarised): 4.5 min on 4 vCPUs (Intel Xeon).", "r²SCAN single point (16 atoms, 400 k-points, spin-polarised): 44 s on 16 vCPUs (Intel Xeon).", "Together these used 54 vCPU-minutes."]}}